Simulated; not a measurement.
{"formula": "Rh2PtGa", "space_group": "P4/mmm", "property": "relaxed structure and formation energy", "method": {"name": "r²SCAN", "program": "dft", "known_error": "On alloys and other crystals with few anions or none in our tests, it missed measured formation enthalpies by 0.05 eV per atom and volumes by 1.5% on average. Its competing phases and elements may have used any of our builds. Put on one zero, their energies agreed within 0.13 meV per atom in nine of ten, but about one magnetic run in fifty ended in another state."}, "notes": ["A learned potential took the relaxation's first steps, and DFT finished it. No distortion of lower symmetry was looked for, except any that an order of spins or orbitals brings, so the crystal may be unstable against one.", "The values with spin–orbit coupling rest on a further run, with no atom moved. All the others leave it out.", "The hull is built from a list of measured and predicted phases of these elements, in the same method. Most of those were relaxed by a learned potential and then loosely by DFT, which in a few left the potential's cell as it was.", "In our tests the cohesive energies of 22 transition metals missed by 0.4 eV per atom on average, and a compound carries its elements' errors in proportion.", "The states at the Fermi level are averaged over about 0.1 eV.", "The formation energy is relative to fcc Rh, fcc Pt and α-Ga."], "values": {"formation_energy_eV_per_atom": -0.362, "energy_above_hull_meV_per_atom": 49, "cohesive_energy_eV_per_atom": 5.21, "band_gap_eV": 0.0, "states_at_fermi_level_per_eV_per_atom": 0.69, "unenhanced_sommerfeld_coefficient_mJ_per_K2_per_mol_of_atoms": 1.63, "density_g_per_cm3": 13.78, "volume_Å3_per_atom": 14.17, "magnetic_order": "none", "formation_energy_with_spin_orbit_eV_per_atom": -0.356, "band_gap_with_spin_orbit_eV": 0.0, "states_at_fermi_level_with_spin_orbit_per_eV_per_atom": 0.71, "dimensions_of_bonding": 3, "is_polar": false, "nearest_neighbours_Å": {"Rh–Ga": 2.7, "Rh–Pt": 2.7}, "neighbours": {"Rh": "4 Pt at 2.70 Å, 4 Ga at 2.70 Å and 4 Rh at 2.76 Å [cuboctahedron]", "Pt": "8 Rh at 2.70 Å and 4 Ga at 2.76 Å [cuboctahedron]", "Ga": "8 Rh at 2.70 Å and 4 Pt at 2.76 Å [cuboctahedron]"}, "shortest_distances_of_other_pairs_Å": {"Pt–Pt": 3.72, "Ga–Ga": 3.72}, "lowest_mixture_of_other_formulas": [{"formula": "RhPtGa", "space_group": "Pnma", "share_of_atoms": 0.75, "formation_energy_eV_per_atom": -0.548, "structure_is_by_analogy": true}, {"formula": "Rh", "share_of_atoms": 0.25}], "energy_above_that_mixture_meV_per_atom": 49}, "structure": {"cell": {"a": 3.906, "c": 3.717}, "sites": [["Rh", "2e", 0, 0.5, 0.5], ["Pt", "1a", 0, 0, 0], ["Ga", "1c", 0.5, 0.5, 0]], "relaxed_in": "r²SCAN", "before_relaxation": {"source": "a calculated one from the Alexandria database", "space_group": "P4/mmm", "cell": {"a": 3.956, "c": 3.736}, "sites": [["Rh", "2e", 0, 0.5, 0.5], ["Pt", "1a", 0, 0, 0], ["Ga", "1c", 0.5, 0.5, 0]]}}, "notes_on_the_results": {"notes": ["Another structure of this formula, one built by analogy with a form of Rh₂NiGa, in space group Fm-3m, lies 114 meV per atom above the crystal.", "No lower state came from starting with parallel or opposed spins."]}, "run_times": {"relaxation_and_ground_state": ["The learned potential PET-MAD, first guess at the structure, which DFT may not use (4 atoms): 10 s on 4 vCPUs (AMD EPYC).", "r²SCAN single point, 16 runs: from 5 s (4 atoms, 588 k-points, spin-polarised, light settings) to 26 s (8 atoms, 300 k-points, spin-polarised, light settings) on 4 vCPUs (Intel Xeon), summing to 3.5 min.", "r²SCAN relaxation (4 atoms, 640 k-points, 4 steps): 10 s on 4 vCPUs (Intel Xeon).", "r²SCAN relaxation (4 atoms, 3,718 k-points, 5 steps): 14 s on 16 vCPUs (Intel Xeon).", "r²SCAN single point with band energies (4 atoms, 768 k-points, bands at 333 k-points): 14 s on 4 vCPUs (Intel Xeon).", "r²SCAN single point with density of states (4 atoms, 2,662 k-points): 22 s on 4 vCPUs (Intel Xeon).", "r²SCAN+SOC single point with density of states (4 atoms, 2,662 k-points): 16 s on 16 vCPUs (Intel Xeon).", "Together these used 26 vCPU-minutes."]}}